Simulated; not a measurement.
{"material": "amorphous B₄₉H₂₈C₂₃ at 1.775 g/cm³", "family": "covalent amorphous films", "design": {"base": "B", "second": "C", "second_percent": 23, "third": "H", "third_percent": 28, "fourth": null, "fourth_percent": 0, "packing": 77}, "nominal_atomic_percent": {"B": 49.0, "C": 23.0, "H": 28.0}, "method": "One cell of this glass, which learned potentials quenched from the melt and DFT then relaxed. One cell's values scatter about the glass's. Springs hindered gas molecules from forming while it was hot, and where there is Si they also hinder any O from bonding to C or H. The density is an input. So fast a quench leaves far more dangling bonds than a real film has, and the composition may really crystallise or unmix. VASP then calculated the cells in r²SCAN+rVV10 at one k-point, without spin. A cell counts as relaxed if no force is over 0.15 eV/Å. A learned potential proposes how the ions follow a strain or a field, and directions in which it slides are pinned. That can leave one cell's modulus a fifth too high. The moduli are Voigt's averages, an upper bound. Neighbours are counted within 0.4 Å of the sum of their covalent radii but not across four-membered rings, and their means are over the atoms other than hydrogen. The mean bond length averages each kind of bond's median, and leaves out bonds to hydrogen. The formation energy is from the elements' crystals and molecules, whose runs had their own cutoff and k-meshes, with no correction. The electrons' responses are plain r²SCAN's. The spectrum is of independent electrons on a finer mesh, with the empty bands raised by HSE06's shift. The index is at 633 nm, from ε∞ in a finite field, with that spectrum's dispersion. A defect's absorption can pull a cell's index below √ε∞.", "check_against_measurements": {"summary": "Against measurements on deposited films, at their measured densities, this method's mean error, and its root-mean-square error in a change, were: Young's modulus 15% high and 31% (9 cases, and 4 with no value); index 31% high and 76% (10 cases, and 7 with no value); dielectric constant κ 4% low and 23% (13 cases, and 1 with no value). Over amorphous materials of all sorts, they were 1% high and 2% for 50 bond lengths, and 1% high and 13% for 53 coordination numbers. The index did no better than predicting no change. No formation energy or thermal conductivity was compared.", "properties": {"Young's modulus": {"bar": "missed, with an error in a change of 31%, against a bar of 22% and 143% for predicting no change", "least_change_taken_as_resolved": "37%"}, "dielectric constant κ": {"bar": "missed, with an error in a change of 23%, against a bar of 15% and 40% for predicting no change", "least_change_taken_as_resolved": "27%"}, "mean bond length": {"bar": "missed, with an error in a change of 2.7% among films, against a bar of 2% and 22% for predicting no change", "least_change_taken_as_resolved": "4%"}, "mean coordination number": {"bar": "missed, with an error in a change of 13% (15% among films), against a bar of 10% and 69% for predicting no change", "least_change_taken_as_resolved": "17%"}}, "failed": {"refractive index": "an error in a change of 76%, against a bar of 3.5% and 18% for predicting no change"}}, "atoms_in_the_cell": {"B": 61, "C": 28, "H": 35}, "density_g_per_cm3": 1.775, "youngs_modulus_gpa": 130.922, "mean_coordination": 4.854, "mean_bond_length_angstrom": 1.706, "formation_energy_ev_per_atom": 0.149, "pressure_gpa": 0.663, "refractive_index": 2.901, "bulk_modulus_gpa": 80.086, "shear_modulus_gpa": 53.327, "electronic_dielectric_constant": 6.311, "hse06_gap_between_levels_at_gamma_ev": 1.48, "failures": ["It gave no ions' response. The learned potential, which proposes the ions' moves, kept sliding into other minima."], "structure_from_the_learned_potential": {"cubic_cell_side_angstrom": 9.88, "positions_angstrom": {"B": [[9.565, 3.46, 7.731], [7.763, 4.709, 0.538], [2.966, 7.703, 0.336], [2.413, 7.865, 7.38], [0.24, 6.921, 9.57], [8.405, 8.718, 8.986], [7.143, 4.85, 8.71], [4.379, 6.109, 8.256], [2.28, 4.878, 0.417], [3.635, 8.259, 4.023], [6.134, 3.589, 9.291], [9.272, 2.879, 9.436], [5.465, 4.625, 8.005], [6.11, 5.846, 4.353], [1.684, 5.426, 4.434], [6.226, 2.681, 6.151], [3.127, 5.748, 5.329], [0.387, 6.902, 1.469], [6.157, 1.937, 8.751], [5.586, 1.363, 1.505], [3.169, 6.178, 1.196], [2.088, 7.391, 1.866], [1.601, 5.647, 1.842], [6.146, 6.32, 8.3], [7.033, 1.085, 4.14], [7.203, 4.211, 5.989], [4.048, 6.201, 6.561], [9.452, 2.37, 5.994], [7.465, 8.825, 1.779], [6.45, 7.273, 3.526], [5.843, 3.796, 1.046], [7.97, 2.805, 6.735], [7.488, 6.363, 9.598], [6.471, 4.585, 3.254], [2.057, 3.312, 6.119], [6.641, 0.137, 0.727], [6.615, 9.162, 3.997], [3.526, 2.659, 1.61], [8.253, 4.456, 7.384], [7.33, 0.199, 6.794], [5.194, 8.513, 3.437], [7.105, 6.295, 1.354], [0.782, 2.229, 8.268], [1.405, 5.684, 8.948], [4.192, 7.68, 7.253], [4.663, 3.243, 5.238], [4.799, 4.724, 3.893], [3.041, 6.13, 9.354], [6.044, 8.201, 7.475], [1.854, 7.389, 8.905], [8.03, 6.372, 7.775], [4.903, 5.181, 5.498], [7.198, 3.24, 4.118], [0.493, 5.323, 0.513], [6.237, 0.056, 2.492], [7.727, 2.966, 8.503], [5.451, 3.15, 3.471], [1.254, 8.171, 0.497], [3.279, 7.57, 5.809], [2.181, 7.138, 4.548], [5.054, 7.737, 8.754]], "C": [[4.248, 0.124, 9.514], [0.815, 2.661, 6.834], [2.313, 8.075, 3.286], [8.688, 7.163, 8.948], [9.513, 2.029, 4.44], [6.822, 1.73, 7.324], [8.072, 9.433, 0.497], [5.092, 2.755, 1.97], [4.318, 8.524, 0.03], [5.954, 2.249, 4.66], [2.818, 3.36, 0.373], [8.206, 2.123, 3.658], [5.633, 4.144, 6.486], [1.877, 4.79, 5.791], [5.568, 0.922, 9.82], [3.425, 1.223, 6.039], [7.432, 9.814, 5.164], [2.682, 1.631, 2.475], [9.157, 7.208, 2.642], [1.579, 7.85, 5.996], [8.614, 9.546, 7.648], [7.615, 7.4, 2.396], [3.354, 2.537, 5.764], [7.424, 4.834, 4.554], [6.862, 7.024, 6.982], [6.665, 4.901, 1.753], [9.239, 4.253, 0.352], [1.344, 4.763, 3.103]], "H": [[1.903, 3.825, 3.055], [8.407, 2.148, 2.583], [2.579, 0.697, 6.477], [4.882, 8.456, 0.958], [6.706, 6.664, 5.972], [1.089, 5.035, 8.024], [1.291, 5.307, 6.548], [1.94, 2.747, 0.189], [4.316, 0.631, 5.843], [4.244, 5.982, 1.642], [3.464, 3.299, 9.371], [1.61, 1.659, 2.281], [1.47, 1.436, 8.809], [1.23, 8.853, 5.758], [9.424, 1.904, 0.229], [5.348, 7.541, 2.64], [4.036, 0.223, 8.443], [8.425, 5.196, 4.349], [3.966, 5.04, 3.129], [0.395, 2.671, 3.994], [9.504, 8.126, 3.134], [3.402, 0.611, 0.132], [9.206, 0.555, 7.9], [0.948, 9.324, 0.551], [1.673, 8.957, 3.416], [9.215, 8.929, 6.984], [0.749, 7.198, 6.266], [8.463, 9.495, 4.989], [2.859, 1.723, 3.546], [0.297, 4.442, 3.101], [6.152, 9.449, 7.226], [3.021, 0.616, 2.231], [9.296, 6.437, 3.401], [0.071, 1.025, 4.342], [8.771, 0.387, 0.655]]}}, "structure_relaxed_by_dft": {"cubic_cell_side_angstrom": 9.88, "positions_angstrom": {"B": [[9.613, 3.464, 7.541], [7.745, 4.738, 0.619], [2.911, 7.726, 0.358], [2.415, 7.865, 7.401], [0.209, 6.943, 9.554], [8.483, 8.748, 8.972], [7.145, 4.874, 8.75], [4.375, 6.015, 8.254], [2.26, 4.898, 0.371], [3.598, 8.398, 3.698], [6.131, 3.572, 9.26], [9.194, 2.913, 9.374], [5.483, 4.606, 8.013], [6.076, 5.856, 4.349], [1.72, 5.407, 4.403], [6.303, 2.659, 6.102], [3.132, 5.732, 5.379], [0.333, 6.923, 1.446], [6.163, 1.929, 8.7], [5.576, 1.321, 1.469], [3.115, 6.192, 1.215], [2.008, 7.402, 1.846], [1.543, 5.66, 1.818], [6.142, 6.314, 8.393], [7.152, 1.052, 4.232], [7.223, 4.218, 5.995], [4.072, 6.131, 6.608], [9.547, 2.377, 6.085], [7.453, 8.859, 1.738], [6.368, 7.314, 3.578], [5.877, 3.781, 1.025], [8.027, 2.864, 6.784], [7.479, 6.414, 9.658], [6.444, 4.617, 3.267], [2.141, 3.264, 6.113], [6.695, 0.113, 0.597], [6.698, 9.056, 3.923], [3.528, 2.7, 1.569], [8.277, 4.5, 7.408], [7.425, 0.198, 6.79], [5.185, 8.621, 3.291], [7.058, 6.332, 1.395], [0.735, 2.263, 8.327], [1.4, 5.723, 8.907], [4.259, 7.706, 7.219], [4.71, 3.29, 5.275], [4.805, 4.663, 3.898], [3.038, 6.197, 9.364], [5.943, 8.201, 7.203], [1.818, 7.441, 8.892], [8.081, 6.42, 7.706], [4.92, 5.164, 5.493], [7.303, 3.281, 4.165], [0.464, 5.343, 0.47], [6.159, 9.853, 2.382], [7.656, 2.963, 8.553], [5.453, 3.072, 3.466], [1.209, 8.195, 0.492], [3.24, 7.434, 5.916], [2.326, 7.176, 4.555], [4.813, 7.52, 8.897]], "C": [[4.244, 0.12, 9.502], [0.939, 2.679, 6.877], [2.232, 8.142, 3.239], [8.668, 7.176, 8.898], [9.59, 2.008, 4.547], [6.866, 1.691, 7.274], [8.136, 9.475, 0.467], [5.116, 2.722, 1.945], [4.269, 8.538, 0.07], [6.047, 2.211, 4.609], [2.834, 3.387, 0.334], [8.285, 2.113, 3.755], [5.684, 4.152, 6.481], [1.946, 4.725, 5.726], [5.599, 0.878, 9.758], [3.502, 1.19, 6.039], [7.458, 9.716, 5.166], [2.651, 1.718, 2.439], [9.124, 7.218, 2.647], [1.574, 7.788, 5.985], [8.704, 9.574, 7.643], [7.597, 7.493, 2.456], [3.452, 2.514, 5.789], [7.427, 4.859, 4.56], [6.824, 6.98, 7.03], [6.639, 4.928, 1.784], [9.181, 4.29, 0.314], [1.283, 4.791, 3.084]], "H": [[1.821, 3.834, 3.05], [8.457, 2.108, 2.668], [2.639, 0.68, 6.468], [4.848, 8.467, 0.991], [6.434, 6.396, 6.206], [1.102, 5.108, 7.95], [1.347, 5.26, 6.48], [1.967, 2.744, 0.139], [4.378, 0.57, 5.834], [4.171, 5.996, 1.709], [3.488, 3.338, 9.331], [1.575, 1.781, 2.239], [1.339, 1.412, 8.887], [1.283, 8.823, 5.779], [9.336, 2.069, 0.36], [5.263, 7.492, 2.694], [4.059, 0.179, 8.42], [8.412, 5.241, 4.321], [3.917, 4.912, 3.162], [0.477, 2.673, 4.13], [9.513, 8.113, 3.158], [3.395, 0.648, 0.07], [9.255, 0.603, 7.929], [0.908, 9.347, 0.537], [1.474, 8.904, 3.439], [9.355, 8.986, 6.99], [0.7, 7.17, 6.199], [8.497, 9.383, 4.992], [2.826, 1.757, 3.516], [0.229, 4.487, 3.146], [6.221, 9.369, 7.501], [2.959, 0.7, 2.15], [9.262, 6.419, 3.38], [0.159, 1.005, 4.451], [8.831, 0.424, 0.667]]}}, "run_times": ["melt and quenches on learned NEPs in LAMMPS, and an anneal on PET-MAD-S 1.6, 6 runs (122 to 125 atoms): 5,010 to 6,117 s each on 4 vCPUs (AMD EPYC, Intel Xeon).", "r²SCAN+rVV10 relaxation in VASP, 6 runs (122 to 125 atoms): 322 to 1,045 s each on 16 vCPUs (AMD EPYC, Intel Xeon).", "r²SCAN response to a field in VASP, 3 runs (122 to 125 atoms): 443 to 796 s each on 16 vCPUs (AMD EPYC).", "r²SCAN+rVV10 force constants in VASP, with no result, 2 runs: 301 to 605 s each on 16 vCPUs (AMD EPYC, Intel Xeon).", "r²SCAN+rVV10 elastic constants in VASP, with no result, 2 runs: 299 to 592 s each on 16 vCPUs (AMD EPYC).", "HSE06 levels in VASP, 4 runs (122 to 125 atoms): 62 to 99 s each on 16 vCPUs (AMD EPYC, Intel Xeon).", "r²SCAN optical spectrum in VASP, 4 runs (122 to 125 atoms): 214 to 327 s each on 16 vCPUs (AMD EPYC, Intel Xeon).", "r²SCAN+rVV10 force constants in VASP (122 atoms): 728 s on 16 vCPUs (AMD EPYC).", "r²SCAN+rVV10 elastic constants in VASP, 4 runs (122 to 125 atoms): 736 to 1,736 s each on 16 vCPUs (AMD EPYC, Intel Xeon).", "r²SCAN response to a field in VASP, with no result: 72 s on 16 vCPUs (AMD EPYC)."]}